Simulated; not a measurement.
{"formula": "Na2Cd3Br8", "space_group": "C2/m", "property": "phonon spectrum", "method": {"name": "harmonic phonons by finite displacements in r²SCAN+rVV10", "program": "The DFT code for the forces and phonopy 4.13 for the interpolation, with our own scripts for the force constants and sums", "known_error": "In our tests of r²SCAN on insulators without moments, the highest optical frequency at Γ, without any longitudinal shift, was typically 1.3% from the measured one (91 crystals) and the entropy at 298 K 1.2% (62), with nine in ten within about 6 and 4%, but one soft polar mode was 30% too low."}, "notes": ["The force constants are from frozen waves at 6 distinct wavevectors, on a superlattice that is at least 13 Å across.", "The LO–TO splitting is from Born charges and ε∞ found by perturbation theory with r²SCAN.", "The optical frequencies at Γ are without the shift of the longitudinal modes.", "The sums over the modes are given whether or not the crystal survives to each temperature, and leave out anharmonicity and thermal expansion.", "An instability between the calculated wavevectors could be missed, as could a weak one to a uniform strain.", "The Debye temperature is that of a Debye spectrum with the same mean frequency, and can lie far from the usual one, which rests on the sound waves.", "The dispersion's lines are in the reciprocal axes of the conventional cell, and run from Γ up to the wave that doubles the primitive cell. A point with * is interpolated, which is least sure for the lowest branches, and can make a real mode imaginary. At ζ = 0 the longitudinal modes have their shift for that direction.", "Wavevectors q are in the reciprocal axes of the conventional cell.", "The remaining notes are on the crystal's structure and ground state.", "The gap of a halide in r²SCAN+rVV10 is typically 25 to 35% too narrow, by our tests."], "caution": "The crystal's structure or ground state is in some doubt; see the notes after the results.", "structure": {"cell": {"a": 13.271, "b": 8.131, "c": 6.944, "beta": 91.53}, "sites": [["Na", "4i", 0.2743, 0, 0.9815], ["Cd", "2a", 0, 0, 0], ["Cd", "4h", 0, 0.2572, 0.5], ["Br", "4i", 0.117, 0, 0.3379], ["Br", "4i", 0.3784, 0, 0.6312], ["Br", "8j", 0.1208, 0.2348, 0.8344]], "relaxed_in": "r²SCAN+rVV10", "starting_structure": "a calculated one from the Alexandria database"}, "values": {"has_imaginary_modes": false, "highest_frequency_cm-1": 203, "optical_frequencies_at_gamma_cm-1": [38, 47, 47, 49, 53, 58, 58, 62, 68, 74, 74, 77, 83, 87, 92, 93, 100, 101, 118, 127, 135, 135, 135, 137, 139, 142, 145, 148, 157, 159, 163, 170, 172, 178, 178, 182], "highest_longitudinal_frequency_at_gamma_cm-1": 203, "frequencies_at_zone_boundary_cm-1": {"q = (1, 0, 0)": [19, 23, 36, 41, 42, 43, 46, 54, 56, 61, 69, 72, 76, 78, 85, 87, 87, 89, 91, 102, 113, 116, 127, 128, 130, 136, 136, 137, 137, 145, 149, 151, 154, 170, 172, 178, 185, 186, 194], "q = (1/2, 1/2, 0)": [22, 30, 30, 41, 44, 49, 53, 54, 58, 62, 66, 69, 73, 74, 86, 88, 91, 94, 95, 103, 106, 119, 125, 130, 131, 136, 138, 143, 144, 147, 150, 150, 161, 162, 169, 173, 178, 185, 192], "q = (1/2, 1/2, 1/2)": [26, 34, 35, 36, 43, 49, 51, 52, 61, 64, 68, 68, 74, 74, 82, 84, 85, 98, 104, 106, 109, 122, 124, 130, 131, 133, 138, 138, 143, 144, 151, 153, 159, 167, 169, 175, 177, 183, 186], "q = (1, 0, 1/2)": [29, 29, 30, 36, 40, 43, 45, 54, 58, 60, 60, 66, 70, 78, 80, 81, 87, 88, 91, 109, 117, 123, 124, 128, 135, 137, 141, 143, 144, 145, 154, 155, 159, 162, 169, 175, 181, 181, 186], "q = (0, 0, 1/2)": [31, 31, 33, 33, 40, 47, 47, 50, 58, 62, 64, 68, 74, 78, 83, 85, 88, 94, 102, 108, 110, 118, 124, 125, 132, 137, 137, 141, 143, 143, 150, 151, 159, 170, 172, 172, 172, 184, 198]}, "dispersion_cm-1": {"(ζ, 0, 0)": {"ζ = 0": [0, 0, 0, 38, 47, 47, 49, 53, 58, 62, 62, 68, 74, 74, 77, 83, 91, 92, 93, 100, 101, 119, 130, 135, 135, 135, 139, 139, 142, 145, 148, 158, 163, 170, 172, 172, 178, 182, 199], "ζ = 1/2*": [13, 14, 30, 40, 43, 45, 47, 53, 57, 59, 67, 69, 76, 77, 78, 84, 87, 94, 96, 99, 106, 118, 128, 132, 132, 135, 135, 138, 144, 148, 148, 153, 157, 170, 171, 178, 180, 184, 197], "ζ = 1": [19, 23, 36, 41, 42, 43, 46, 54, 56, 61, 69, 72, 76, 78, 85, 87, 87, 89, 91, 102, 113, 116, 127, 128, 130, 136, 136, 137, 137, 145, 149, 151, 154, 170, 172, 178, 185, 186, 194]}, "(0, ζ, 0)": {"ζ = 0": [0, 0, 0, 38, 47, 48, 49, 53, 58, 58, 63, 68, 74, 74, 77, 83, 87, 92, 93, 100, 101, 127, 132, 135, 135, 137, 139, 139, 142, 148, 150, 157, 159, 163, 170, 178, 178, 182, 201], "ζ = 1/2*": [19, 29, 33, 41, 44, 47, 50, 56, 58, 61, 67, 72, 72, 73, 85, 86, 90, 95, 97, 105, 107, 123, 123, 130, 131, 135, 138, 142, 143, 145, 152, 154, 158, 162, 172, 173, 178, 181, 195], "ζ = 1": [19, 23, 36, 41, 42, 43, 46, 54, 56, 61, 69, 72, 76, 78, 85, 87, 87, 89, 91, 102, 113, 116, 127, 128, 130, 136, 136, 137, 137, 145, 149, 151, 154, 170, 172, 178, 185, 186, 194]}, "(0, 0, ζ)": {"ζ = 0": [0, 0, 0, 38, 47, 47, 50, 53, 58, 58, 62, 68, 74, 74, 77, 85, 92, 93, 98, 100, 101, 119, 133, 135, 135, 135, 139, 142, 142, 145, 148, 157, 163, 170, 172, 172, 178, 182, 197], "ζ = 1/4*": [15, 18, 34, 39, 44, 44, 49, 49, 55, 58, 65, 70, 73, 77, 79, 88, 89, 90, 101, 103, 106, 119, 124, 132, 134, 136, 137, 140, 145, 145, 150, 156, 161, 169, 171, 172, 176, 183, 197], "ζ = 1/2": [31, 31, 33, 33, 40, 47, 47, 50, 58, 62, 64, 68, 74, 78, 83, 85, 88, 94, 102, 108, 110, 118, 124, 125, 132, 137, 137, 141, 143, 143, 150, 151, 159, 170, 172, 172, 172, 184, 198]}}, "density_of_states": {"bin_width_cm-1": 20, "percent_of_modes": [1, 9, 14, 13, 12, 7, 16, 13, 10, 6, 0]}, "mean_frequency_cm-1": 105, "mean_frequency_by_element_cm-1": {"Na": 149, "Cd": 94, "Br": 99}, "debye_temperature_of_the_mean_frequency_K": 202, "widest_gap_cm-1": 0, "zero_point_energy_meV_per_atom": 19.6, "vibrational_free_energy_meV_per_atom": {"50 K": 18, "100 K": 10, "200 K": -20, "298 K": -62, "600 K": -235, "1000 K": -524}, "vibrational_entropy_J_per_K_mol_atoms": {"50 K": 9.0, "100 K": 20.7, "200 K": 36.1, "298 K": 45.6, "600 K": 62.8, "1000 K": 75.5}, "isochoric_heat_capacity_J_per_K_mol_atoms": {"50 K": 12.9, "100 K": 20.2, "200 K": 23.6, "298 K": 24.3, "600 K": 24.8, "1000 K": 24.9}, "isochoric_specific_heat_at_298_K_J_per_g_K": 0.309, "mean_on_site_force_constant_N_per_m": {"Na": 32, "Cd": 75, "Br": 55}, "rms_displacement_along_one_axis_at_298_K_Å": {"Na": 0.187, "Cd": 0.161, "Br": 0.164}, "rms_displacement_along_one_axis_at_0_K_Å": {"Na": 0.077, "Cd": 0.049, "Br": 0.054}, "rms_displacement_by_axis_at_298_K_Å": {"Na": {"a": 0.185, "b": 0.169, "c": 0.206}, "Cd": {"a": 0.18, "b": 0.154, "c": 0.15}, "Br": {"a": 0.171, "b": 0.158, "c": 0.164}}}, "ground_state": {"method": "r²SCAN+rVV10", "program": "dft", "energy_above_hull_meV_per_atom": 30, "magnetic_order": "none"}, "notes_on_the_results": {"notes": ["The zone's boundary is listed only where a wave doubles the cell. The softest mode there has 62% of its kinetic energy on Br and 34% on Cd, and moves the atoms mostly along c.", "The spectrum has no gap wider than 6 cm⁻¹.", "The remaining notes are on the crystal's structure and ground state.", "The crystal's relaxation moved far from the starting structure."]}, "run_times": {"this_property": ["r²SCAN+rVV10 single point (13 atoms, 48 k-points): 24 s on 4 vCPUs (Intel Xeon).", "r²SCAN+rVV10 single point, 105 runs: from 4 s (13 atoms, 48 k-points) to 36 s (26 atoms, 24 k-points) on 16 vCPUs, summing to 35 min.", "r²SCAN DFPT permittivity and Born charges with their ground state (13 atoms, 30 k-points, further k-points of its own for the field's response): 31 s on 16 vCPUs (Intel Xeon).", "phonopy, phonon spectrum and thermal properties from given force constants (13 atoms): 6 s on 4 vCPUs (Intel Xeon).", "phonopy, phonon density of states from given force constants (13 atoms): 3 s on 4 vCPUs (Intel Xeon).", "phonopy, phonon dispersion from given force constants (13 atoms): 2 s on 4 vCPUs (Intel Xeon).", "Together these used 9.4 vCPU-hours."]}}